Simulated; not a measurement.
{"formula": "La(SeO3)F", "space_group": "P2_1/m", "property": "lattice thermal conductivity", "of": {"temperature_K": 600}, "method": {"name": "the phonons' Boltzmann equation by relaxation times, with three-phonon and isotope scattering, and wave-like tunnelling between branches, on forces from r²SCAN", "program": "The DFT code and phono3py 4.13, with our own scripts for the force constants", "known_error": "In our tests near 300 K, some in PBEsol, crystals that were too anharmonic for this method or had imaginary modes came out at 0.3 to 4 times the measured value."}, "notes": ["The crystal is taken as perfectly ordered, and any mixing of its elements on one kind of site, as in a solid solution, would usually lower the conductivity, and greatly if their masses differ widely.", "An element's sites are numbered in the order in which the structure lists them.", "Wavevectors q are in the reciprocal axes of the conventional cell.", "The remaining notes are on the crystal's structure and ground state.", "The gap in r²SCAN is typically 20 to 30% too narrow, by our tests."], "caution": "Some of these results are doubtful; see the notes after them.", "structure": {"cell": {"a": 4.693, "b": 7.404, "c": 6.8, "beta": 98.19}, "sites": [["La", "2e", 0.0505, 0.25, 0.146], ["Se", "2e", 0.8122, 0.25, 0.6496], ["O", "2e", 0.068, 0.25, 0.5017], ["O", "4f", 0.0816, 0.5791, 0.1847], ["F", "2e", 0.5515, 0.25, 0.1597]], "relaxed_in": "r²SCAN", "starting_structure": "a guess, made by putting other elements into another crystal's structure, and relaxing or resizing it with learned potentials"}, "values": {"conductivity_W_per_m_K": null}, "ground_state": {"method": "r²SCAN", "program": "dft", "energy_above_hull_meV_per_atom": 57, "magnetic_order": "none"}, "notes_on_the_results": {"notes": ["The conductivity isn't settled, since the fitted force constants give imaginary phonons, among them a long sound wave of 3i cm⁻¹ at q = (1/12, 0, 1/12) (in the Brillouin zone of P2_1/m), moving the atoms mostly along b, with 48% of its kinetic energy on La, 27% on Se and 18% on O (13% on O2), which may be the fit's error or a real instability.", "With the imaginary modes simply left out, phono3py gives 1.2 W/(m K) at 600 K, as a mean over directions, with principal values from 0.85 to 1.4. That is by relaxation times and tunnelling, and without four-phonon scattering. It may be far off, and counts as no value. In our test in DFT, five real crystals with modes of up to 110i cm⁻¹ came out at 0.3 to 1.9 times their measured conductivities.", "A separate calculation of its harmonic spectrum, by frozen waves, found no imaginary mode at its own wavevectors.", "The remaining notes are on the crystal's structure and ground state.", "Another structure of this formula, one from the Materials Project in space group P2_1/c, lies 53 meV per atom below the crystal."]}, "run_times": {"this_property": ["Drawing of randomly displaced supercells: 1 s on 4 vCPUs (AMD EPYC).", "r²SCAN single point, 76 runs: from 6 s (60 atoms, 4 k-points) to 32 s (60 atoms, 2×2×2 k-mesh) on 16 vCPUs, summing to 17 min.", "r²SCAN single point, 46 runs: from 15 s (48 atoms, 4 k-points) to 39 s (36 atoms, 2×2×2 k-mesh) on 4 vCPUs (Intel Xeon), summing to 20 min.", "r²SCAN DFPT permittivity and Born charges with their ground state (12 atoms, 45 k-points, further k-points of its own for the field's response): 16 s on 16 vCPUs (Intel Xeon).", "phono3py, harmonic phonons, after a fit of force constants to given forces (12 atoms, 693 q-points): 58 s on 16 vCPUs (AMD EPYC).", "phono3py, phonon Boltzmann transport by relaxation times with three-phonon scattering, after a fit of force constants to given forces (12 atoms, 693 q-points): 2.6 min on 16 vCPUs (AMD EPYC).", "Together these used 7.0 vCPU-hours."]}}